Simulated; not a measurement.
{"formula": "BaCu2P2S6", "space_group": "P-1", "property": "infrared spectrum", "method": {"name": "r²SCAN, from the harmonic vibrations at Γ and the Born charges", "program": "dft", "known_error": "In our tests of r²SCAN on 200 measured infrared and Raman lines of 41 crystals, half of the frequencies were within 1.6% and nine in ten within 7%, soft ones worst, but no intensity was compared with a measurement."}, "notes": ["By symmetry, the optical modes are 15Ag, seen in Raman spectra alone; and 15Au, seen in infrared spectra alone.", "Only a few kinds of bond are examined in naming a mode's motion, so it may also stretch others.", "The lines are at their harmonic, transverse frequencies. Stability away from Γ wasn't calculated. Intensities are areas, averaged over directions and for a mole of the formula as it's written. A relative one has the largest as 100, and is null where symmetry forbids the line. Only the main shares of the kinetic energy are given.", "The remaining notes are on the crystal's structure and ground state.", "r²SCAN puts Cu's and Ag's filled d levels too high, so such a compound's gap is typically 0.6 to 1.1 eV too narrow, and can close."], "structure": {"cell": {"a": 6.139, "b": 6.161, "c": 8.112, "alpha": 70.87, "beta": 80.43, "gamma": 62.43}, "sites": [["Ba", "1a", 0, 0, 0], ["Cu", "2i", 0.2182, 0.0914, 0.3797], ["P", "2i", 0.4997, 0.5032, 0.3581], ["S", "2i", 0.195, 0.8228, 0.6596], ["S", "2i", 0.1921, 0.4873, 0.3172], ["S", "2i", 0.4969, 0.8434, 0.2115]], "relaxed_in": "r²SCAN", "starting_structure": "a calculated one from the Alexandria database"}, "values": {"infrared_active_lines": 15, "strongest_line_cm-1": 549, "its_intensity_km_per_mol": 1278, "total_intensity_km_per_mol": 3149, "highest_polar_longitudinal_frequency_cm-1": 589, "lines": [{"frequency_cm-1": 30, "symmetry": "Au", "relative_intensity": 3, "raman_active": false, "kinetic_energy": "Ba 67%, S 16%"}, {"frequency_cm-1": 54, "symmetry": "Ag", "relative_intensity": null, "raman_active": true, "kinetic_energy": "Cu 86%"}, {"frequency_cm-1": 56, "symmetry": "Au", "relative_intensity": 1, "raman_active": false, "kinetic_energy": "Ba 47%, S 27%, Cu 23%"}, {"frequency_cm-1": 73, "symmetry": "Ag", "relative_intensity": null, "raman_active": true, "kinetic_energy": "Cu 73%, S 24%"}, {"frequency_cm-1": 91, "symmetry": "Au", "relative_intensity": 6, "raman_active": false, "kinetic_energy": "Cu 51%, Ba 32%"}, {"frequency_cm-1": 96, "symmetry": "Au", "relative_intensity": 2, "raman_active": false, "kinetic_energy": "S 43%, Cu 42%"}, {"frequency_cm-1": 98, "symmetry": "Ag", "relative_intensity": null, "raman_active": true, "kinetic_energy": "Cu 52%, S 41%"}, {"frequency_cm-1": 111, "symmetry": "Au", "relative_intensity": 15, "raman_active": false, "kinetic_energy": "Ba 48%, S 39%"}, {"frequency_cm-1": 125, "symmetry": "Ag", "relative_intensity": null, "raman_active": true, "kinetic_energy": "S 72%, Cu 23%"}, {"frequency_cm-1": 145, "symmetry": "Au", "relative_intensity": 0, "raman_active": false, "kinetic_energy": "S 53%, Cu 32%"}, {"frequency_cm-1": 156, "symmetry": "Ag", "relative_intensity": null, "raman_active": true, "kinetic_energy": "S 79%, Cu 18%"}, {"frequency_cm-1": 168, "symmetry": "Au", "relative_intensity": 4, "raman_active": false, "kinetic_energy": "S 45%, Cu 28%, P 18%"}, {"frequency_cm-1": 178, "symmetry": "Ag", "relative_intensity": null, "raman_active": true, "kinetic_energy": "S 89%"}, {"frequency_cm-1": 183, "symmetry": "Au", "relative_intensity": 2, "raman_active": false, "kinetic_energy": "S 73%, Cu 16%"}, {"frequency_cm-1": 201, "symmetry": "Ag", "relative_intensity": null, "raman_active": true, "kinetic_energy": "S 68%, Cu 17%"}, {"frequency_cm-1": 226, "symmetry": "Au", "relative_intensity": 0, "raman_active": false, "kinetic_energy": "S 95%"}, {"frequency_cm-1": 228, "symmetry": "Ag", "relative_intensity": null, "raman_active": true, "kinetic_energy": "S 76%"}, {"frequency_cm-1": 249, "symmetry": "Au", "relative_intensity": 5, "raman_active": false, "kinetic_energy": "S 73%, P 23%"}, {"frequency_cm-1": 251, "symmetry": "Ag", "relative_intensity": null, "raman_active": true, "kinetic_energy": "S 87%"}, {"frequency_cm-1": 257, "symmetry": "Au", "relative_intensity": 4, "raman_active": false, "kinetic_energy": "S 69%, P 24%"}, {"frequency_cm-1": 270, "symmetry": "Ag", "relative_intensity": null, "raman_active": true, "kinetic_energy": "S 90%"}, {"frequency_cm-1": 302, "symmetry": "Au", "relative_intensity": 14, "raman_active": false, "kinetic_energy": "S 83%"}, {"frequency_cm-1": 311, "symmetry": "Ag", "relative_intensity": null, "raman_active": true, "kinetic_energy": "S 82%"}, {"frequency_cm-1": 364, "symmetry": "Ag", "relative_intensity": null, "raman_active": true, "kinetic_energy": "S 70%, P 30%"}, {"frequency_cm-1": 432, "symmetry": "Au", "relative_intensity": 18, "raman_active": false, "kinetic_energy": "S 79%, P 21%", "motion": "stretches P–S"}, {"frequency_cm-1": 519, "symmetry": "Ag", "relative_intensity": null, "raman_active": true, "kinetic_energy": "P 65%, S 35%", "motion": "stretches P–S"}, {"frequency_cm-1": 549, "symmetry": "Au", "relative_intensity": 100, "raman_active": false, "kinetic_energy": "P 61%, S 39%", "motion": "stretches P–S"}, {"frequency_cm-1": 558, "symmetry": "Ag", "relative_intensity": null, "raman_active": true, "kinetic_energy": "P 62%, S 38%", "motion": "stretches P–S"}, {"frequency_cm-1": 560, "symmetry": "Au", "relative_intensity": 71, "raman_active": false, "kinetic_energy": "P 60%, S 40%", "motion": "stretches P–S"}, {"frequency_cm-1": 569, "symmetry": "Ag", "relative_intensity": null, "raman_active": true, "kinetic_energy": "P 63%, S 37%", "motion": "stretches P–S"}]}, "ground_state": {"method": "r²SCAN", "program": "dft", "energy_above_hull_meV_per_atom": 77, "magnetic_order": "none"}, "notes_on_the_results": {"notes": ["The Born charges, as means over directions and each element's atoms, are 3.07 for Ba, 0.59 for Cu, 2.35 for P and −1.49 for S. A line's dipole needn't follow from the mean Born charges, since their principal values run from 2.18 to 4.27 for Ba, from 0.28 to 0.91 for Cu, from 0.93 to 3.54 for P and from −2.79 to −0.74 for S."]}, "run_times": {"this_property": ["r²SCAN DFPT Γ-point phonons, permittivity and Born charges with their ground state (11 atoms, 75 k-points, further k-points of its own for the field's response): 96 s on 16 vCPUs (Intel Xeon).", "r²SCAN DFPT Γ-point phonons with their ground state (11 atoms, 245 k-points): 93 s on 16 vCPUs (Intel Xeon).", "Together these used 50 vCPU-minutes."]}}